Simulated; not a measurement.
{"formula": "ZrW2O8", "space_group": "P2_13", "property": "the elastic constants, and the bulk, shear and Young's moduli, in HSE06+D3", "method": {"name": "small strains in HSE06, starting from the crystal as relaxed in HSE06+D3", "program": "dft", "run_in": "HSE06+D3", "in_general": "The crystal is relaxed in HSE06, with D3 dispersion if its ground state is in HSE06+D3 or has layers, chains or molecules, and strained slightly along each independent direction, in its magnetic order. Each cell's atoms are relaxed on a coarse k-mesh, and r²SCAN's change of stress on a fine one corrects for that, except in magnetic, correlated or nearly gapless insulators. The moduli are Hill's means at 0 K. The DFT code relaxes the crystal and each strained cell's atoms, and gives the stresses. Our own scripts combine them and fit the constants."}, "caution": "Some of these results are doubtful; see the notes after them.", "structure": {"cell": {"a": 9.147}, "sites": [["Zr", "4a", 0.2508, 0.2508, 0.2508], ["W", "4a", 0.5924, 0.5924, 0.5924], ["W", "4a", 0.8512, 0.8512, 0.8512], ["O", "4a", 0.485, 0.485, 0.485], ["O", "4a", 0.7424, 0.7424, 0.7424], ["O", "12b", 0.0377, 0.8078, 0.8183], ["O", "12b", 0.0426, 0.3012, 0.1888]], "relaxed_in": "HSE06+D3", "starting_structure": "a measured one from the Crystallography Open Database"}, "values": {"bulk_modulus_in_HSE06+D3_in_GPa": null, "shear_modulus_in_HSE06+D3_in_GPa": null, "Young's_modulus_in_HSE06+D3_in_GPa": null}, "notes_on_the_results": {"notes": ["There are no elastic constants in HSE06+D3. The strained cells are first relaxed in r²SCAN+rVV10, from HSE06+D3's structure. There a strain of about 1% moves atoms by up to 0.15 Å, too far for the stresses to be taken as linear in it. So in that functional, and at that lattice, the crystal is very soft along that motion, or unstable. Atoms of the site O4 move furthest, one of them roughly along [01−2], under the strain ε₂ = −1%, ε₅ = +1.5%."], "on_the_method": {"caveats": ["D3's coefficients change steeply with this crystal's size, which may have given it a false cell, energy, modulus or magnetic order."]}}, "run_times": {"this_calculation": ["r²SCAN+rVV10 relaxation in a fixed cell for the elastic constants, 3 runs (44 atoms, 32 k-points): from 28 s (6 steps) to 89 s (9 steps) on 16 vCPUs (AMD EPYC), summing to 2.9 min."]}}